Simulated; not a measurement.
{"formula": "Sr6ZnGa2", "space_group": "Immm", "property": "relaxed structure and formation energy", "method": {"name": "r²SCAN", "program": "dft", "known_error": "On alloys and other crystals with few anions or none in our tests, it missed measured formation enthalpies by 0.05 eV per atom and volumes by 1.5% on average. Its competing phases and elements may have used any of our builds. Put on one zero, their energies agreed within 0.13 meV per atom in nine of ten, but about one magnetic run in fifty ended in another state."}, "notes": ["A learned potential took the relaxation's first steps, and DFT finished it. No distortion of lower symmetry was looked for, except any that an order of spins or orbitals brings, so the crystal may be unstable against one.", "The hull is built from a list of measured and predicted phases of these elements, in the same method. Most of those were relaxed by a learned potential and then loosely by DFT, which in a few left the potential's cell as it was.", "The states at the Fermi level are averaged over about 0.1 eV.", "A label such as Sr1 counts that element's sites, in the structure's order.", "The formation energy is relative to fcc Sr (ferromagnetic in r²SCAN, unlike the real metal; the moments lower that metal by about 8 meV per Sr atom), hcp Zn and α-Ga.", "Our list of phases has no other structure of this formula, so none was compared.", "r²SCAN can give a metal moments that are too large, or that the real one lacks, and can choose the wrong order."], "caution": "Some of these results are doubtful; see the notes after them.", "structure": {"cell": {"a": 10.686, "b": 11.067, "c": 11.738}, "sites": [["Sr", "8l", 0, 0.1885, 0.2456], ["Sr", "8m", 0.3207, 0, 0.3345], ["Sr", "8n", 0.2691, 0.1751, 0], ["Zn", "2a", 0, 0, 0], ["Zn", "2c", 0.5, 0.5, 0], ["Ga", "4g", 0, 0.3296, 0], ["Ga", "4j", 0.5, 0, 0.1067]], "relaxed_in": "r²SCAN", "before_relaxation": {"source": "a calculated one from the Alexandria database", "space_group": "Immm", "cell": {"a": 10.901, "b": 11.035, "c": 11.615}, "sites": [["Sr", "8l", 0, 0.189, 0.2515], ["Sr", "8m", 0.3185, 0, 0.3338], ["Sr", "8n", 0.2637, 0.1735, 0], ["Zn", "2a", 0, 0, 0], ["Zn", "2c", 0.5, 0.5, 0], ["Ga", "4g", 0, 0.33, 0], ["Ga", "4j", 0.5, 0, 0.1071]]}}, "values": {"formation_energy_eV_per_atom": -0.215, "energy_above_hull_meV_per_atom": 59, "cohesive_energy_eV_per_atom": 2.21, "band_gap_eV": 0.0, "states_at_fermi_level_per_eV_per_atom": 0.71, "unenhanced_sommerfeld_coefficient_mJ_per_K2_per_mol_of_atoms": 1.66, "density_g_per_cm3": 3.5, "volume_Å3_per_atom": 38.56, "magnetic_order": "ferrimagnetic", "kind_of_order_is_decided_in_this_method": true, "net_moment_μB_per_formula_unit": 0.22, "dimensions_of_bonding": 3, "is_polar": false, "nearest_neighbours_Å": {"Ga–Ga": 2.51, "Sr–Ga": 3.28, "Sr–Zn": 3.47}, "neighbours": {"Sr1": "2 Ga at 3.28 and 3.86 Å, 2 Zn at 3.56 and 3.64 Å and 9 Sr at 4.05 to 4.17 Å", "Sr2": "3 Ga (1 at 3.29 and 2 at 3.32 Å), 8 Sr at 3.83 to 4.20 Å and 1 Zn at 3.94 Å", "Sr3": "3 Ga (1 at 3.35 and 2 at 3.38 Å), 1 Zn at 3.47 Å and 7 Sr at 3.88 to 4.20 Å", "Zn1": "8 Sr (4 at 3.47 and 4 at 3.56 Å)", "Zn2": "8 Sr (4 at 3.64 and 4 at 3.94 Å)", "Ga1": "8 Sr (2 at 3.28, 4 at 3.32 and 2 at 3.35 Å)", "Ga2": "1 Ga at 2.51 Å and 8 Sr (2 at 3.29, 4 at 3.38 and 2 at 3.86 Å)"}, "shortest_distances_of_other_pairs_Å": {"Zn–Ga": 3.65}, "lowest_mixture_of_other_formulas": [{"formula": "Sr8Ga7", "space_group": "P2_13", "share_of_atoms": 0.476, "formation_energy_eV_per_atom": -0.481, "structure_is_from": "the Materials Project"}, {"formula": "Sr", "share_of_atoms": 0.302}, {"formula": "SrZn", "space_group": "Pnma", "share_of_atoms": 0.222, "formation_energy_eV_per_atom": -0.201, "structure_is_from": "the Materials Project"}], "energy_above_that_mixture_meV_per_atom": 59}, "notes_on_the_results": {"notes": ["In its magnetic order, a distortion strains the crystal by up to 0.2% and shifts atoms by up to 0.08 Å, which is averaged out in the structure that is given."]}, "run_times": {"relaxation_and_ground_state": ["The learned potential PET-MAD, first guess at the structure, which DFT may not use (18 atoms): 13 s on 4 vCPUs (AMD EPYC).", "r²SCAN single point (18 atoms, 16 k-points, spin-polarised): 62 s on 4 vCPUs (AMD EPYC).", "r²SCAN single point, 7 runs (light settings): from 8 s (18 atoms, 72 k-points) to 3.0 min (72 atoms, 16 k-points, spin-polarised) on 16 vCPUs (AMD EPYC), summing to 9.0 min.", "r²SCAN relaxation, 7 runs (spin-polarised): from 78 s (18 atoms, 5×5×5 k-mesh, 3 steps) to 15 min (72 atoms, 15 k-points, 9 steps) on 16 vCPUs, summing to 41 min.", "r²SCAN single point with band energies (72 atoms, 48 k-points, bands at 41 k-points, spin-polarised): 12 min on 16 vCPUs (AMD EPYC).", "Together these used 16 vCPU-hours."]}}